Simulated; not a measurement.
{"formula": "Mn3Co2", "space_group": "R-3m", "property": "plasma frequency and Fermi velocity", "method": {"name": "r²SCAN", "program": "The DFT code and BoltzTraP2 26.3.1", "known_error": "In our tests on 28 metals, its plasma frequencies missed the measured ones by 13% in the median and were mostly too high, most of all in the magnets Fe and FeSn, at 1.7 and 2.6 times the measured."}, "notes": ["BoltzTraP2 interpolated the bands from 1145 irreducible k-points. The sums over the Fermi surface are at 300 K, without spin–orbit coupling. The plasma frequency is Drude's, unscreened. All electrons are taken to have one mean free path λ, which isn't calculated. Correlations that make electrons heavier are left out.", "These are the figures of the magnetic order that is given, and can change much with that order.", "The remaining notes are on the crystal's structure and ground state.", "r²SCAN puts the magnetic metals Cr, Fe and Co too low in energy beside many of their compounds, so one that has been made can seem unstable, most of all where that element is among its competing phases.", "r²SCAN can give a metal moments that are too large, or that the real one lacks, and can choose the wrong order.", "r²SCAN's large moments on Mn made several metals' volumes over 5% too large in our tests."], "caution": "The crystal's structure or ground state is in some doubt; see the notes after the results.", "structure": {"cell": {"a": 4.126, "c": 12.547}, "sites": [["Mn", "3a", 0, 0, 0], ["Mn", "6c", 0, 0, 0.2037], ["Co", "6c", 0, 0, 0.4003]], "relaxed_in": "r²SCAN", "starting_structure": "a calculated one from the Alexandria database"}, "values": {"plasma_frequency_eV": 2.6, "rms_fermi_velocity_1e5_m_per_s": 2.05, "resistivity_times_mean_free_path_1e-16_ohm_m2": 17.0, "lowest_plasma_frequency_eV": 2.2, "highest_plasma_frequency_eV": 2.78, "resistivity_times_mean_free_path_along_best_axis_1e-16_ohm_m2": 15.6, "resistivity_times_mean_free_path_along_worst_axis_1e-16_ohm_m2": 20.9}, "ground_state": {"method": "r²SCAN", "program": "dft", "energy_above_hull_meV_per_atom": 85, "magnetic_order": "antiferromagnetic"}, "notes_on_the_results": {"notes": ["The plasma frequency is 2.78 eV in the ab plane and 2.20 along c, with a root mean square of 2.60. On their own k-mesh, these sums have 0.76 states per eV and atom at the Fermi level.", "The resistivity times λ is 15.6 × 10⁻¹⁶ Ω m² in the ab plane and 20.9 along c, with a harmonic mean of 17.0.", "The remaining notes are on the crystal's structure and ground state.", "The crystal's relaxation began in space group C2/c with 10 atoms in the primitive cell, and ended within 0.03 Å of the higher symmetry of space group R-3m.", "Against the structure on which the magnetic orders were first compared, the lowest one's relaxation strains the crystal by up to 2.5% and shifts atoms by up to 0.15 Å."]}, "run_times": {"this_property": ["r²SCAN single point with band energies, 7 runs (10 atoms, 720 k-points, spin-polarised): from 21 s (bands at 163 k-points) to 33 s (bands at 320 k-points) on 16 vCPUs (AMD EPYC), summing to 3.2 min.", "BoltzTraP2, band interpolation and Boltzmann transport, 3 runs (10 atoms, 12 bands): from 6 s (163 irreducible k-points) to 9 s (1,145 irreducible k-points) on 4 vCPUs, summing to 22 s.", "Together these used 53 vCPU-minutes."]}}